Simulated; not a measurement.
{"fragment": "SiH3CH3", "formula": "SiCH6", "covered_by": "Cl*, 7 in the cell, or 7.2 a nm²", "face": "CsCl-type RuSi(110)", "about": "Part of a network of reactions for the thermal atomic layer deposition of RuSi on itself. The slab was cut from the crystal at rev-vdW-DF2's lattice (a = 2.931 Å), and is 6.3 Å thick, with its lowest 50% of atoms held and Ru and Si outermost. In rev-vdW-DF2 it had the lowest surface energy of 8 endings of 5 low-index faces that aren't polar, each in its smallest cell, at chemical potentials midway between those of the film's equilibria with its two neighbouring solids. In rev-vdW-DF2's tests of this slab with Cl, CO and an adatom, a finer k-mesh than the energies' moved an energy of adsorption by up to 0.03 eV (1.5%), a wider cell (where the site was the same) by 0.02 eV (1.1%), and more held layers by 0.04 eV (2.2%), where the percentages are of those energies' mean size. The film is taken to be this form of the crystal, though it may grow in another, or be amorphous.", "method": "Plane-wave PAW DFT in our DFT code. rev-vdW-DF2 made the structures and vibrations, from starts that learned potentials proposed, and r²SCAN+rVV10, optB88-vdW and RPBE are single points on those structures. optB88-vdW is close kin to rev-vdW-DF2, so their agreement shows little. RPBE has no dispersion, so it binds large fragments too weakly, to the slab and to each other. A star marks what is adsorbed. Energies are electronic, with no zero-point energy unless they say so. PET-MAD ran with D3 dispersion. The slab is Ru32Si32, with its lowest 32 atoms held, in a cell of 0.97 nm² by 25 Å, with a dipole correction. Its k-mesh is 2×2 shifted for structures and 3×3 for energies, which are extrapolated from a Gaussian smearing of 0.2 eV. Each energy had a search for lower electronic states. rev-vdW-DF2's also tested for a magnet, and the other methods have spin only where it found one. In a bond or a structure the slab's atoms are marked (s) and the layer's (l), and z is from the slab's highest atom under the layer alone. Atoms count as bonded within 1.22 times the sum of their covalent radii plus 0.1 Å, and hollows of different stacking aren't told apart. Wavenumbers are with the slab held still, so by the reduced mass the stretch of a bond to one of its atoms is too low, by up to about half where that atom is much the lighter. The layer is held still too, so the stretch of a heavy atom's bond to one of its light atoms can be several times too low. The layer's copies are spectators, and whatever the equation names is added to them. Every structure has that same count, which stay whole on the slab but are arranged anew, and its energy is taken against the layer alone, as its own search arranged it, which needn't be the lowest way. What is added can squeeze the spectators into the rest of a small cell, which can cost more than on a wide face at this coverage. Only a metal atom that is added, bare or in a complex, may bond to spectators, and not if one of its ligands is their like. Any other bond to one counts as another species, and so as another step. Whether such a layer would form, or last at a process's temperature, isn't tested here.", "the_layer_alone_in_rev-vdW-DF2": {"copies_by_their_bonds": {"Cl to 1 Ru and 1 Si": 4, "Cl to 1 Ru": 1, "Cl to 2 Ru and 1 Si": 1, "Cl to 1 Si": 1}}, "known_errors": ["Against 9 binding energies of H, O and small molecules on Ru, Rh and Ir, derived from measurements, the mean absolute error was 0.33 eV (29% of the mean size) in rev-vdW-DF2, 0.49 (43%) in r²SCAN+rVV10, 0.33 (29%) in optB88-vdW and 0.29 (25%) in RPBE. In rev-vdW-DF2, all of them were too strong. RPBE's error is mostly that of NH₃ and two alkanes, which it binds too weakly or not at all. In rev-vdW-DF2, 7 differences between them of over 0.2 eV (0.61 on average) were 25% off, and 100% had the right sign. So rev-vdW-DF2 missed our pass mark (0.2 eV and 25%, with differences under 50% off and 85% right in sign). Trends between faces are barely tested. No measured case had a halogen, a precursor or a large ligand, or was on Mo or a compound.", "That check is of clean faces. Among spectators only two values were checked, water's binding among O on Ru and CO's barrier to burning among O on Rh (with 0.44 of a layer, against the measured 0.5), and the mean absolute error was 0.18 eV (20% of the mean size) in rev-vdW-DF2, 0.33 (37%) in r²SCAN+rVV10, 0.18 (21%) in optB88-vdW and 0.27 (30%) in RPBE. These are too few for a pass.", "A lower arrangement may exist. A fragment that is no step's reactant has seldom had such a start.", "Of 161 random states and tops on covered faces, a search twice as long from another seed found one lower by over 0.1 eV for 29 (18%), by 1.12 eV at most, and only a higher one for 25. It found one for 1 of the 2 that had none.", "In 14 random cases with no spin in the narrower cells, VASP's r²SCAN+rVV10 gave the saddles' heights over their two ends within 0.008 eV of this program's on average (1.0% of their mean size), and 0.04 eV at worst."], "search": "The learned potential PET-MAD relaxed 112 starts, and then 64 changes to the lowest. The starts brought the free molecule down onto the layer or into a hole in it, or took its poses from the clean face, so a lower form may lie behind a barrier. Some were set aside, as it broke up (1 start). Another learned potential relaxed the lowest again. DFT relaxed 6 of the proposed structures.", "reaction": "SiH3CH3(g) → SiH3CH3*", "its_energy_eV": {"covered": {"rev-vdW-DF2": -1.01, "r²SCAN+rVV10": -1.06, "optB88-vdW": -0.89, "RPBE": 0.27, "range": "1.33 eV, 165% of their mean size (0.17 eV without RPBE)", "signs": "differ, but only by RPBE's"}, "clean": {"rev-vdW-DF2": -1.65, "r²SCAN+rVV10": -1.86, "optB88-vdW": -1.47, "RPBE": -0.89}}, "rise_from_the_clean_face_eV": {"rev-vdW-DF2": 0.64, "r²SCAN+rVV10": 0.8, "optB88-vdW": 0.58, "RPBE": 1.15, "range": "0.57 eV, 72% of their mean size (0.22 eV without RPBE)", "signs": "agree"}, "entrance": "PET-MAD pressed the molecule through the layer onto the slab and lifted it off in several ways, and DFT relaxed only the highest point of the lowest one or two, with the height of its centre held and springs that keep its bonds from stretching far, which can raise it. A point whose layer then moved by over 0.8 Å is passed over, so the easiest way in may be lower. It lay 1.9 Å from the slab, and at -0.36 eV against the free molecule in rev-vdW-DF2. So no clear barrier over the gas was seen, but the potential may hide one further in. The layer moved by up to 0.7 Å in that relaxation, so a point further in may lie higher.", "in_rev-vdW-DF2": {"bonded": "Si to 2 Ru; H to 1 Ru (×2)", "bonded_on_the_clean_face": "Si to 2 Ru; H to 1 Ru (×2)", "bonds_to_the_slab_Å": {"Si5–Ru(s)": [2.52, 2.59], "H6–Ru(s)": [1.67], "H8–Ru(s)": [1.71]}, "own_bonds_Å": {"C1–H2": 1.1, "C1–H3": 1.1, "C1–H4": 1.1, "C1–Si5": 1.87, "Si5–H6": 1.71, "Si5–H7": 1.48, "Si5–H8": 1.71}, "bader_charge_e": 0.24, "bader_charges_e": {"C1": -0.72, "H2": 0.04, "H3": 0.04, "H4": 0.04, "Si5": 2.27, "H6": -0.4, "H7": -0.63, "H8": -0.4}, "work_function_eV": {"the_layer_alone": 5.92, "with_it": 5.58}, "wavenumbers_cm-1": "79 138 185 218 237 249 396 464 663 697 736 764 890 1105 1156 1234 1391 1393 1637 1769 2196 2941 3020 3037", "to_the_nearest_spectators_Å": ["H6–Cl(l) 2.52", "H8–Cl(l) 2.76", "H4–Cl(l) 3.10"], "structure_Å": "C1 0.00 0.00 2.85; H2 -0.76 -0.50 3.47; H3 0.55 0.72 3.48; H4 0.70 -0.76 2.48; Si5 -0.92 0.90 1.49; H6 -1.72 -0.53 1.03; H7 -2.04 1.65 2.12; H8 0.15 2.18 1.11; Ru(s) -1.73 -0.34 -0.64; Ru(s) -0.01 1.99 -0.58; Cl(l) -2.01 -2.96 1.66; Cl(l) 1.68 4.37 1.81; Cl(l) 3.06 -2.55 1.56"}, "doubts": ["Some of these results are doubtful; see the notes after them."], "notes_on_the_results": {"doubts": ["On PET-MAD 20 of 40 starts of SiH3CH3* on the clean face broke up, so it may split as it lands. Its state is only the lowest that stayed whole."]}, "run_times": ["a search for a fragment's layers with the learned potential PET-MAD (80 atoms): 1,948 s on 16 vCPUs (AMD EPYC).", "anneals by molecular dynamics, and relaxations with a learned potential, and not DFT (71 atoms): 162 s on one shared H100.", "relaxations with a learned potential, and not DFT, 2 runs (71 to 79 atoms): 2 s each on one shared H100.", "rev-vdW-DF2 relaxation of a slab in our DFT code, 11 runs (71 to 79 atoms): 51 to 216 s each on 16 vCPUs (AMD EPYC, Intel Xeon).", "rev-vdW-DF2 single point on a slab in our DFT code, with a search for lower electronic states, 6 runs (71 to 79 atoms): 20 to 365 s each on 16 vCPUs (AMD EPYC, Intel Xeon).", "a search for a fragment's poses with the learned potential PET-MAD (72 atoms): 350 s on 16 vCPUs (AMD EPYC).", "a search for a fragment's poses among spectators with the learned potential PET-MAD (79 atoms): 933 s on 16 vCPUs (AMD EPYC).", "r²SCAN+rVV10 single point on a slab in our DFT code, with a search for lower electronic states, 3 runs (71 to 79 atoms): 83 to 97 s each on 16 vCPUs (AMD EPYC).", "optB88-vdW single point on a slab in our DFT code, with a search for lower electronic states, 3 runs (71 to 79 atoms): 33 to 101 s each on 16 vCPUs (AMD EPYC, Intel Xeon).", "RPBE single point on a slab in our DFT code, with a search for lower electronic states, 3 runs (71 to 79 atoms): 23 to 39 s each on 16 vCPUs (AMD EPYC, Intel Xeon).", "rev-vdW-DF2 force constants of an adsorbate by finite differences in our DFT code, 2 runs (79 atoms): 317 to 354 s each on 16 vCPUs (AMD EPYC, Intel Xeon).", "rev-vdW-DF2 relaxation with a molecule's height held in our DFT code, with the learned potential PET-MAD choosing the steps, 2 runs (79 atoms): 71 to 74 s each on 16 vCPUs (AMD EPYC)."]}